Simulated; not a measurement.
{"formula": "Fe2NiSi", "space_group": "F-43m", "property": "surface energy and work function", "of": {"face": "(1 0 0)", "termination": "half a plane of FeSi, with FeNi at 1.41 Å beneath it as cut"}, "method": {"name": "r²SCAN on a slab", "program": "dft", "known_error": "In our r²SCAN tests on four faces of Fe and Ni, work functions were 0.25 to 1.0 eV too low, and Fe's mean surface energy matched measurement; other magnets' are untested."}, "notes": ["The slab was started in the crystal's magnetic order, and no other was tried at the face.", "The surface stress is rough: in our test on one face of a metal, it went from 0.8 to 1.9 N/m with the mesh and the thickness.", "The moments are sizes, for each element's outermost atoms, however deep those lie. Each is within a sphere whose radius is about 0.4 of its atom's shortest bond, so a change in that bond at the face changes the value by that alone.", "The cut leaves half of one plane on each side, and a face that ends in a whole plane can have very different values.", "The cut breaks 37.9 Fe–Si (2.44 to 2.81 Å), 25.3 Fe–Ni (2.44 to 2.81 Å), 12.6 Fe–Fe (2.44 Å) and 12.6 Ni–Si (2.44 Å) bonds per nm², for the two new faces together.", "The slab is bare and stoichiometric. A learned potential (PET-OMat) chose its cut and starting positions, from which r²SCAN relaxed it. A reconstruction may have been missed, and no other thickness was tried.", "The remaining notes are on the crystal's structure and ground state.", "r²SCAN puts the magnetic metals Cr, Fe and Co too low in energy beside many of their compounds, so one that has been made can seem unstable, most of all where that element is among its competing phases.", "r²SCAN can give a metal moments that are too large, or that the real one lacks, and can choose the wrong order."], "structure": {"cell": {"a": 5.624}, "sites": [["Fe", "4a", 0, 0, 0], ["Fe", "4c", 0.25, 0.25, 0.25], ["Ni", "4b", 0.5, 0.5, 0.5], ["Si", "4d", 0.75, 0.75, 0.75]], "relaxed_in": "r²SCAN", "starting_structure": "a calculated one from the Materials Cloud three-dimensional crystals database, as copied in the data set Massive Atomic Diversity", "slab": {"atoms": 32, "thickness_A": 11.2, "surface_cell": {"a": 5.62, "b": 5.62, "gamma": 90.0}}}, "values": {"surface_energy_J_per_m2": 2.61, "work_function_eV": 4.32, "tensile_surface_stress_averaged_over_directions_N_per_m": 3.4, "outer_atoms_move_out_from_slab_middle_A": {"Fe": -0.1, "Si": -0.18}, "moment_within_spheres_of_topmost_atoms_μB": {"Fe": 3.13, "Ni": 0.48}, "their_moment_within_spheres_in_the_crystal_μB": {"Fe": 2.9, "Ni": 0.58}}, "ground_state": {"method": "r²SCAN", "program": "dft", "energy_above_hull_meV_per_atom": 13, "magnetic_order": "ferromagnetic"}, "notes_on_the_results": {"notes": ["Another cut of this face gives 2.51 J/m², as the mean of its two sides."]}, "run_times": {"this_property": ["The learned potential PET-OMat, first guess at the structure, which DFT may not use (4 atoms): 7 s on 4 vCPUs (AMD EPYC).", "The learned potential PET-OMat, screening and relaxations of candidate slabs, 3 runs (at most 96 atoms): from 26 s (1 face) to 80 s (7 faces) on 16 vCPUs (AMD EPYC), summing to 2.4 min.", "r²SCAN relaxation in a fixed cell, 5 runs (spin-polarised, cell with vacuum): from 29 s (16 atoms, 100 k-points, 4 steps) to 2.6 min (32 atoms, 60 k-points, 5 steps) on 16 vCPUs (AMD EPYC), summing to 6.8 min.", "r²SCAN single point, 7 runs (spin-polarised): from 28 s (16 atoms, 196 k-points, cell with vacuum) to 3.1 min (32 atoms, 112 k-points, cell with vacuum) on 16 vCPUs (AMD EPYC), summing to 11 min.", "r²SCAN single point, 3 runs (4 atoms, spin-polarised): from 83 s (3,920 k-points) to 4.0 min (4,620 k-points) on 4 vCPUs (AMD EPYC), summing to 7.1 min.", "Together these used 5.8 vCPU-hours.", "These runs were for 5 cuts of its faces together."]}}